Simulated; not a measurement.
{"formula": "C7H12N4O3S", "space_group": "P2_1", "property": "effective masses", "method": {"name": "r²SCAN+rVV10 without spin–orbit coupling or phonons, as the bare bands' conductivity masses, averaged over each edge's carriers at 300 K", "program": "The DFT code and BoltzTraP2 26.3.1"}, "notes": ["A carrier's mass is the harmonic mean over directions.", "The distance to the next band is the least at one k-point, among the states within 0.1 eV of the edge.", "A density-of-states mass gives the effective density of states at 300 K, and can lie under the conductivity mass where a band isn't parabolic.", "Values are capped at 50 mₑ. A heavier mass is only rough, and the interpolation's noise can make it far too light.", "The remaining notes are on the crystal's structure and ground state.", "In a crystal of molecules, the gap in r²SCAN+rVV10 was typically 35 to 45% narrower than by G₀W₀ in our tests."], "caution": "Some of these results are doubtful; see the notes after them.", "values": {"electron_mass_mₑ": 2.0, "electron_masses_by_direction_mₑ": {"along a": 0.96, "along b": 2.3, "normal to the ab plane": "over 50"}, "electron_density_of_states_mass_mₑ": 2.9, "effective_density_of_conduction_states_at_300_K_per_cm3": 1.2e+20, "conduction_bottom_at": "Γ", "distance_to_the_next_conduction_band_eV": 0.34, "hole_mass_mₑ": 10, "hole_masses_by_direction_mₑ": {"along b": 6.9, "at 3° from a": 8.7, "at 3° from the normal to the ab plane": 25}, "hole_density_of_states_mass_mₑ": 6.5, "effective_density_of_valence_states_at_300_K_per_cm3": 4.1e+20, "valence_top_at": "Γ", "distance_to_the_next_valence_band_eV": 0.0}, "structure": {"cell": {"a": 5.477, "b": 7.229, "c": 12.252, "beta": 93.09}, "sites": [["C", "2a", 0.0452, 0, 0.1341], ["C", "2a", 0.0505, 0.3187, 0.406], ["C", "2a", 0.0609, 0.2999, 0.5185], ["C", "2a", 0.2412, 0.253, 0.3459], ["C", "2a", 0.2616, 0.2125, 0.5728], ["C", "2a", 0.4397, 0.1617, 0.3985], ["C", "2a", 0.4489, 0.1415, 0.5105], ["H", "2a", 0.0736, 0.2449, 0.913], ["H", "2a", 0.0866, 0.8537, 0.435], ["H", "2a", 0.1034, 0.8866, 0.6359], ["H", "2a", 0.1206, 0.2092, 0.723], ["H", "2a", 0.2162, 0.694, 0.837], ["H", "2a", 0.2462, 0.779, 0.0887], ["H", "2a", 0.3217, 0.469, 0.8541], ["H", "2a", 0.3898, 0.0995, 0.7171], ["H", "2a", 0.3965, 0.155, 1.0115], ["H", "2a", 0.3973, 0.5709, 0.4486], ["H", "2a", 0.4134, 0.6073, 0.6481], ["H", "2a", 0.4546, 0.0695, 0.8996], ["O", "2a", 0.0381, 0.4171, 0.1755], ["O", "2a", 0.4315, 0.1877, 0.9361], ["O", "2a", 0.4864, 0.3786, 0.1878], ["N", "2a", 0.0759, 0.8245, 0.1051], ["N", "2a", 0.1791, 0.5576, 0.8449], ["N", "2a", 0.2472, 0.1068, 0.1419], ["N", "2a", 0.2786, 0.1992, 0.6844], ["S", "2a", 0.2455, 0.2995, 0.2058]], "relaxed_in": "r²SCAN+rVV10", "starting_structure": "a measured one from the Crystallography Open Database"}, "ground_state": {"method": "r²SCAN+rVV10", "program": "dft", "energy_above_hull_meV_per_atom": 154, "magnetic_order": "none"}, "notes_on_the_results": {"notes": ["Electrons, whose edge lies at Γ: 0.96 mₑ along a, 2.33 along b and 1400 normal to the ab plane, with a harmonic mean of 2.04. Their density-of-states mass, with all bands and valleys, is 2.89 mₑ. At the edge's own wavevector, the next band lies 0.44 eV higher. Among the states within 0.1 eV of the edge, that vertical distance falls to about 0.34 eV.", "The remaining notes are on the crystal's structure and ground state.", "Its volume ends 6% smaller than in the measured structure from which it began. The calculation leaves out thermal and zero-point expansion."], "on_the_method": {"known_error": "We have no test on crystals of molecules or on bands as narrow as its holes', whose masses depend strongly on the functional, and whose real carriers often hop as small polarons."}}, "run_times": {"this_property": ["r²SCAN+rVV10 single point with band energies, 5 runs (54 atoms, 24 k-points): from 19 s (bands at 39 k-points) to 1.7 min (bands at 320 k-points) on 16 vCPUs, summing to 5.5 min.", "BoltzTraP2, band interpolation and Boltzmann transport (54 atoms, 4 bands, 362 irreducible k-points): 4 s on 4 vCPUs (AMD EPYC).", "Together these used 88 vCPU-minutes."]}}